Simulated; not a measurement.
{"formula": "K6MgO4", "space_group": "P6_3mc", "property": "spontaneous polarisation and its reversal", "method": {"name": "r²SCAN, by the Berry phase along a path from a relaxed non-polar structure, at 0 K", "program": "The DFT code, with our own scripts for that structure, the path, the branch and the barrier", "known_error": "In our tests on 22 ferroelectric phases, the polarisation at 0 K was typically 28% from the one measured at finite temperature and usually too high, by half or more in all five with barriers under 5 meV per atom. At worst it was 6.6 times the measured one in SrBi₂Ta₂O₉ and 3.5 times in Sn₂P₂S₆, or 1.9 and 2.3 times other published values, which we took up only after seeing those misses. No measurement tests the barrier or the field."}, "notes": ["The polarisation by this route is the change from the reference, a non-polar structure halfway to the reversed crystal, on the one branch that the Berry phase follows over 7 points of a path from there to the crystal, which are interpolated and not relaxed. It is the charge that this route carries, and one that moves other atoms, or turns whole molecules, can give another size or the opposite sign.", "The reference was relaxed with its symmetry held, and is given with its own axes, origin and order of sites.", "The shifts of the crystal's sites run from the reference to the crystal, and are measured from the mean of the O atoms.", "The reference is the top of the path. Another route could be easier.", "The ideal field comes from the path's steepest slope of the energy against the polarisation, with the whole crystal turning over at once. Real crystals switch at far lower fields, by moving the walls between domains, if they don't break down first.", "Of five far references that were found, DFT was given only the two that a learned potential, PET-OMat, chose after relaxing each itself. No value here is the potential's.", "References were sought only in the crystal's primitive cell. An antipolar order that needs a larger cell wasn't tried, and could lie far lower, even below the crystal.", "Beside a near reference, a far one is taken for the top of the polar well only where a firm path with a low barrier leads to it.", "The remaining notes are on the crystal's structure and ground state.", "The gap in r²SCAN is typically 20 to 30% too narrow, by our tests."], "caution": "Some of these results are doubtful; see the notes after them.", "structure": {"cell": {"a": 8.451, "c": 6.571}, "sites": [["K", "6c", 0.1444, 0.8556, 0], ["K", "6c", 0.4645, 0.5355, 0.322], ["Mg", "2b", "1/3", "2/3", 0.717], ["O", "2b", "1/3", "2/3", 0.0219], ["O", "6c", 0.2016, 0.7984, 0.6172]], "relaxed_in": "r²SCAN", "starting_structure": "a calculated one from the Materials Project"}, "values": {"spontaneous_polarisation_μC_per_cm2": null, "switching_barrier_upper_bound_meV_per_atom": 114, "polar_well_depth_upper_bound_meV_per_atom": 114, "ideal_switching_field_upper_bound_MV_per_cm": 320, "polarisation_by_this_route_μC_per_cm2": 5.3, "its_components_along_the_axes_μC_per_cm2": {"c": -5.3}, "quanta_between_branches_μC_per_cm2": {"c": 25.9}, "shifts_along_the_polarisation_Å": {"K1": 0.61, "K2": 0.14, "Mg": -0.81, "O1": 0.47, "O2": -0.16}, "reference_band_gap_eV": 1.58, "reference_energy_above_the_crystal_meV_per_atom": 114, "reference_structure": {"space_group": "P6_3/mmc", "cell": {"a": 8.411, "c": 7.105}, "sites": [["K", "6g", 0.5, 0, 0], ["K", "6h", 0.8496, 0.6992, 0.25], ["Mg", "2c", "1/3", "2/3", 0.25], ["O", "2d", "1/3", "2/3", 0.75], ["O", "6h", 0.2013, 0.4026, 0.25]]}}, "ground_state": {"method": "r²SCAN", "program": "dft", "energy_above_hull_meV_per_atom": 0, "magnetic_order": "none"}, "notes_on_the_results": {"notes": ["The polarisation is given as this route's and not as the crystal's, since the route carries so little charge for its barrier that a field is unlikely to drive it.", "The path has a gap at every point that was calculated.", "The search went on to far references, which take a large shear, or a shift of over 1.2 Å for some atom or 0.56 Å as a root mean square. Their paths' values are printed only for comparison, since a real crystal may well not switch by so long a route.", "A far one, in space group Cmce, lies 246 meV per atom above the crystal. Its unrelaxed path's barrier is 246 meV per atom, and it carries 44.1 μC/cm².", "A far one, in space group C2/c, lies 72.3 meV per atom above the crystal. Its unrelaxed path's barrier is 439 meV per atom, and it carries 18.2 μC/cm²."]}, "run_times": {"this_property": ["r²SCAN relaxation (22 atoms, 36 k-points, 7 steps): 19 s on 4 vCPUs (AMD EPYC).", "r²SCAN relaxation, 5 runs (22 atoms): from 6 s (24 k-points, 2 steps) to 17 s (24 k-points, 13 steps) on 16 vCPUs, summing to 55 s.", "r²SCAN single point, 2 runs (22 atoms): 22 s (90 k-points) and 25 s (150 k-points) on 4 vCPUs (AMD EPYC).", "r²SCAN single point (22 atoms, 96 k-points): 12 s on 16 vCPUs (AMD EPYC).", "r²SCAN single point with band energies, 4 runs (22 atoms): from 8 s (24 k-points, bands at 30 k-points) to 17 s (24 k-points, bands at 75 k-points) on 16 vCPUs (AMD EPYC), summing to 47 s.", "r²SCAN single point with band energies, 2 runs (22 atoms): 13 s (36 k-points, bands at 3 k-points) and 13 s (24 k-points, bands at 4 k-points) on 4 vCPUs (AMD EPYC).", "r²SCAN single point with Berry-phase polarisation, 19 runs (22 atoms): from 15 s (80 k-points) to 46 s (96 k-points) on 4 vCPUs (AMD EPYC), summing to 10 min.", "r²SCAN single point with Berry-phase polarisation, 10 runs (22 atoms, 5×5×5 k-mesh): 14 to 29 s each on 16 vCPUs, summing to 3.3 min.", "The learned potential PET-OMat, screening of polarisation-switching paths (22 atoms, 5 paths): 30 s on 4 vCPUs (AMD EPYC).", "Together these used 2.2 vCPU-hours."]}}